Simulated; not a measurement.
{"formula": "LaCr(PO4)2", "space_group": "P-3", "property": "magnetic ordering temperature, exchange couplings and magnons", "method": {"name": "r²SCAN+U (U = 1 eV on Cr) fit to collinear orders' energies, with a classical Monte Carlo", "program": "The DFT code and UppASD 6.0.2", "known_error": "On oxides and fluorides with a U it was mostly too low, and came within a quarter of the measured ordering temperature for 7 of 9 in our first test but only 1 of 11 in a second, where it gave 0.1 to 2 times the measured one, and it was far too high for a ferromagnetic iodide."}, "notes": ["These values belong to the calculated collinear order, which may well not be the real one, and another order would have others.", "The couplings are from the energies of collinear orders, with the relaxed crystal held. 6 runs were made, in cells of up to 24 atoms. The k-meshes have 36 to 50 points.", "The model leaves out anisotropy, which can hold a collinear order against a small gain.", "The Curie–Weiss temperature is much rougher than an ordering temperature, and can have the wrong sign where couplings compete.", "A coupling's neighbours are the number of such pairs that an atom of its first site has, on average.", "With the same couplings, quantum spins S would have mean-field and Curie–Weiss temperatures (S + 1)/S times as large as these classical ones.", "With a U the couplings and magnons may still be too strong. Classical spins order too low, which can hide that in the temperature.", "The remaining notes are on the crystal's structure and ground state.", "In our tests on oxides, the gap in r²SCAN with a U missed measured ones by 0.5 eV on average, and was about as often too wide as too narrow.", "r²SCAN+U can choose the wrong magnetic order, or give one to a crystal that really has none."], "caution": "Some of these results are doubtful; see the notes after them.", "structure": {"cell": {"a": 4.886, "c": 6.914}, "sites": [["La", "1a", 0, 0, 0], ["Cr", "1b", 0, 0, 0.5], ["P", "2d", "1/3", "2/3", 0.2526], ["O", "2d", "1/3", "2/3", 0.0306], ["O", "6g", 0.0743, 0.3374, 0.3174]], "relaxed_in": "r²SCAN+U (U = 1 eV on Cr)", "starting_structure": "a calculated one from the Alexandria database"}, "values": {"curie_temperature_K": null, "mean_field_temperature_K": null, "curie_weiss_temperature_K": 0.53, "model_keeps_the_order": false, "magnon_bandwidth_meV": null, "mean_spins_with_what_they_induce_μB": {"Cr": 3.0}, "chief_couplings": [{"pair": "Cr–Cr", "distance_Å": 4.89, "neighbours": 6, "J_meV": 0.03}, {"pair": "Cr–Cr", "distance_Å": 6.91, "neighbours": 2, "J_meV": -0.02}, {"pair": "Cr–Cr", "distance_Å": 8.47, "neighbours": 6, "J_meV": 0.0}]}, "ground_state": {"method": "r²SCAN+U", "program": "dft", "energy_above_hull_meV_per_atom": 21, "magnetic_order": "ferromagnetic", "kind_of_order_is_decided_in_this_method": false}, "notes_on_the_results": {"notes": ["They are fitted to E = −Σ J e·e over pairs of unit vectors, so a positive J favours parallel spins. There are 3 couplings, out to 8.5 Å, which take in those of longer bonds. They have as many terms as there are energies, so nothing tests the fit. One of the orders lies 0.07 meV per spin below the calculated order.", "All of one atom's couplings add up to: Cr +0.14 meV.", "Cooled in UppASD, the model ends in another collinear order, 0.07 meV per spin below this order. That gain is 49.9% of the cooled state's energy. In that state the Cr–Cr pairs at 6.91 Å that are parallel in this order have a mean cosine of −1.00, and the Cr–Cr pairs at 8.47 Å that are parallel in this order have a mean cosine of −1.00.", "In a classical Monte Carlo (UppASD) the cooled state orders at 0.80 K, against 1.0 K in mean field. Since that state isn't the collinear order that was calculated, neither of its temperatures is given as a value.", "The remaining notes are on the crystal's structure and ground state.", "The magnetic order is undecided, since the lowest states are too close to rank with confidence.", "The gap depends on the order: in r²SCAN+U and on the same k-points, another state, with opposed spins and no net moment, has a gap that is 0.13 eV wider."]}, "run_times": {"this_property": ["r²SCAN+U single point, 4 runs (24 atoms, 36 k-points, spin-polarised): 7 to 12 s each on 16 vCPUs (AMD EPYC), summing to 36 s.", "r²SCAN+U single point, 2 runs (24 atoms, 50 k-points, spin-polarised): 15 to 18 s each on 4 vCPUs (AMD EPYC).", "UppASD, classical Heisenberg Monte Carlo temperature scan with the model's ground state (1 spin and 7 couplings per cell, supercells of some thousands of spins): 29 s on 16 vCPUs (AMD EPYC).", "Together these used 20 vCPU-minutes."]}}